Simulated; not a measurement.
{"step": "Mo(CH2CHCH2)Cp(CO)2* → Mo(CH2CHCH2)(CO)2* + (Cp)*", "abbreviations": {"Cp": "cyclopentadienyl, C5H5"}, "face": "Mo(110)", "about": "Part of a network of reactions for the thermal atomic layer deposition of Mo on itself. The slab was cut from the crystal at rev-vdW-DF2's lattice (a = 3.149 Å), and is 6.7 Å thick, with its lowest 50% of atoms held. In rev-vdW-DF2's tests of this slab with Cl, CO and an adatom, a finer k-mesh than the energies' moved an energy of adsorption by up to 0.03 eV (1.5%), a wider cell (where the site was the same) by 0.02 eV (0.8%), and more held layers by 0.02 eV (0.9%), where the percentages are of those energies' mean size. ", "method": "Plane-wave PAW DFT in our DFT code. rev-vdW-DF2 made the structures and vibrations, from starts that learned potentials proposed, and r²SCAN+rVV10, optB88-vdW and RPBE are single points on those structures. optB88-vdW is close kin to rev-vdW-DF2, so their agreement shows little, and RPBE has no dispersion, so it binds large fragments too weakly. A star marks what is adsorbed. Each fragment is alone in its cell on a clean face, where a film that grows is crowded and rough. Energies are electronic, with no zero-point energy unless they say so. The slab is Mo100, with its lowest 50 atoms held, in a cell of 1.75 nm² by 25 Å, with a dipole correction. Its k-mesh is 2×2 shifted for structures and 3×3 for energies, which are extrapolated from a Gaussian smearing of 0.2 eV. Each energy had a search for lower electronic states. rev-vdW-DF2's also tested for a magnet, and the other methods have spin only where it found one. Wavenumbers are with the slab held still, so by the reduced mass the stretch of a bond to one of its atoms is too low, by up to about half where that atom is much the lighter. Reactants and products are each at their lowest found, and apart, from runs that aren't among those timed here. For a metal complex that any cycle doses, a whole silane, H2, O2, O3 and N2O, that is only among the forms in which it lands from the gas. Free molecules and solids were relaxed in rev-vdW-DF2 too, in cells and meshes of their own, and each method has one cutoff for them and the slab. Atoms count as bonded within 1.22 times the sum of their covalent radii plus 0.1 Å, and hollows of different stacking aren't told apart.", "search": "The learned potential PET-MAD began 32 scans, and refined the lowest, which it also tried at 24 other places. Another learned potential climbed from 32 copies of the lowest tops. DFT tried 4 of the lowest paths, and a lower one may exist. Moves between sites and conformers are taken to be faster than the step. One calculator jumped between all these structures, which is the likely cause of any warning on its trajectory's energy.", "known_errors": ["Against 15 barriers of small molecules on Ru, Rh, Ir and NiAl, derived from measurements (three are those of functionals that match molecular beams, one of them RPBE), the mean absolute error was 0.41 eV (46% of the mean size) in rev-vdW-DF2, 0.50 (55%) in r²SCAN+rVV10, 0.35 (39%) in optB88-vdW and 0.16 (18%) in RPBE. On average rev-vdW-DF2 put the 7 from the gas 0.56 eV (77%) too low, the 5 splittings on the surface 0.29 eV (31%) too low and the 3 recombinations 0.28 eV (22%) too high. In rev-vdW-DF2, 29 differences between them of over 0.2 eV (0.87 on average) were 58% off, and 86% had the right sign. So rev-vdW-DF2 missed our pass mark (0.2 eV and 25%, with differences under 50% off and 85% right in sign). RPBE met it. Trends between faces are barely tested. No measured case had a halogen, a precursor or a large ligand, or was on Mo or a silicide.", "In all 26 whole reactions that were checked against tabulated enthalpies (of metal halides, carbonyls and RuO₄), all four methods put the way from the gaseous precursor to the film too far uphill, by a mean 1.6 to 1.9 eV a molecule (47% to 57% of the mean size). Their spread doesn't show this error, and how it's shared among the steps is unknown.", "A random 162 steps were searched again on PET-MAD alone, about three times as hard and from another seed. In rev-vdW-DF2 its top was over 0.1 eV lower (about 14% of a typical barrier) in 24, and that much higher in 11. Only 10 of the lower ones were converged saddles that lead to the products, and those were at most 0.5 eV lower.", "As a test of the program alone, VASP made r²SCAN+rVV10 single points on the same structures for 1099 steps of smaller fragments without spin. Its barriers differed from our DFT code's by a mean 0.004 eV (0.6% of their mean size), and by at most 0.03."], "outcome": "The top is a saddle that was converged on DFT's forces, with a negative curvature along its mode. DFT relaxations from its two sides gave the structures before and after it. Those could stop at 0.05 eV/Å, so either may be a shelf and no true minimum. It's the highest point of a path of several stages, not all of which DFT followed. The reactants are still whole on both sides of this saddle, so it only changes how they're bound. ", "top_above_the_reactants_eV": {"rev-vdW-DF2": 1.44, "r²SCAN+rVV10": 1.61, "optB88-vdW": 1.37, "RPBE": 1.63, "range": "0.26 eV, 17% of their mean size (0.24 eV without RPBE)"}, "top_above_the_free_molecule_eV": {"rev-vdW-DF2": -3.73, "r²SCAN+rVV10": -4.14, "optB88-vdW": -3.48, "RPBE": -0.7, "range": "3.44 eV, 114% of their mean size (0.66 eV without RPBE)", "signs": "agree"}, "reaction_energy_eV": {"rev-vdW-DF2": -0.56, "r²SCAN+rVV10": -0.66, "optB88-vdW": -0.49, "RPBE": -0.42, "range": "0.24 eV, 45% of their mean size (0.17 eV without RPBE)", "signs": "agree"}, "rates": {"about": "By transition-state theory, at kT/h over the highest in free energy of the top and the two sides, with no tunnelling, diffusion or count of equivalent paths. Where two fragments meet, a constant is per site, and is to be multiplied by both coverages. The adsorbate's atoms vibrate harmonically on a rigid slab, with imaginary modes and those under 50 cm⁻¹ raised to that, which understates the entropy of what is loosely bound.", "°C": [200, 300, 400], "forward": {"rev-vdW-DF2_zero_point_change_to_the_top_eV": -0.09, "rev-vdW-DF2_prefactor_over_the_top_at_300_°C_per_s": "1.9e+13", "log10_rate_constant_per_s": {"rev-vdW-DF2": [-1.1, 1.5, 3.3], "r²SCAN+rVV10": [-2.9, 0.0, 2.0], "optB88-vdW": [-0.4, 2.1, 3.8], "RPBE": [-3.2, -0.2, 1.9], "range": [2.8, 2.3, 1.9], "range_without_RPBE": [2.5, 2.1, 1.8]}}, "backward": {"rev-vdW-DF2_zero_point_change_to_the_top_eV": 0.01, "rev-vdW-DF2_prefactor_over_the_top_at_300_°C_per_s": "3.1e+13", "log10_rate_constant_per_s": {"rev-vdW-DF2": [-7.9, -4.2, -1.5], "r²SCAN+rVV10": [-10.8, -6.5, -3.5], "optB88-vdW": [-6.4, -2.9, -0.5], "RPBE": [-8.5, -4.7, -1.9], "range": [4.4, 3.6, 3.0], "range_without_RPBE": [4.4, 3.6, 3.0]}}, "from_the_gas": {"about": "Of an ideal gas that is trapped at every collision, and then either leaves or takes this step, on 15 sites a nm².", "collisions_per_site_and_s_at_10_Pa": [5000.0, 4600.0, 4200.0], "log10_chance_per_collision": {"rev-vdW-DF2": [0.0, 0.0, 0.0], "r²SCAN+rVV10": [0.0, 0.0, 0.0], "optB88-vdW": [0.0, 0.0, 0.0], "RPBE": [0.0, -0.1, -0.5], "range": [0.0, 0.1, 0.5], "range_without_RPBE": [0.0, 0.0, 0.0]}}}, "in_rev-vdW-DF2": {"apart": {"Mo(CH2CHCH2)Cp(CO)2*": "Mo to 4 Mo; C to 3 Mo (×3); H to 1 Mo; C to 1 Mo; C to 2 Mo; O to 1 Mo; O to 2 Mo", "Mo(CH2CHCH2)(CO)2*": "Mo to 4 Mo; C to 3 Mo (×3); H to 1 Mo (×2); C to 1 Mo; O to 1 Mo; O to 2 Mo", "(Cp)*": "C to 2 Mo (×4); C to 1 Mo"}, "along_the_path": {"before": {"eV_against_the_top_on_the_structures_mesh": -1.14, "parting_Mo1–C18_Å": 2.32, "bonded": "Mo to 4 Mo; C to 2 Mo (×3); H to 1 Mo; C to 3 Mo (×2); O to 2 Mo; O to 1 Mo"}, "top": {"eV_against_the_top_on_the_structures_mesh": 0.0, "parting_Mo1–C18_Å": 2.32, "bonded": "Mo to 4 Mo; C to 2 Mo (×3); H to 1 Mo; C to 1 Mo; C to 3 Mo (×2); O to 2 Mo; O to 1 Mo"}, "after": {"eV_against_the_top_on_the_structures_mesh": -0.54, "parting_Mo1–C18_Å": 2.44, "bonded": "Mo to 4 Mo; C to 2 Mo (×4); H to 1 Mo (×2); C to 1 Mo (×2); C to 3 Mo (×2); O to 2 Mo; O to 1 Mo"}}, "at_the_top": {"bonds_to_the_slab_Å": {"Mo1–Mo(s)": [2.42, 2.73, 2.81, 3.13], "C2–Mo(s)": [2.23, 2.52], "C5–Mo(s)": [2.5, 2.54], "C7–Mo(s)": [2.26, 2.38], "H8–Mo(s)": [2.08], "C14–Mo(s)": [2.48], "C20–Mo(s)": [2.1, 2.15, 2.23], "O21–Mo(s)": [2.15, 2.39], "C22–Mo(s)": [2.15, 2.21, 2.23], "O23–Mo(s)": [2.12]}, "own_bonds_Å": {"C2–C5": 1.48, "C5–C7": 1.46, "C7–H8": 1.14, "Mo1–C10": 2.33, "C10–C12": 1.43, "C12–C14": 1.42, "C14–C16": 1.44, "Mo1–C18": 2.32, "C10–C18": 1.45, "C16–C18": 1.42, "Mo1–C20": 2.31, "C20–O21": 1.38, "Mo1–C22": 2.21, "C22–O23": 1.31}, "bader_charge_e": -2.93, "bader_charges_e": {"Mo1": 0.84, "C2": -0.33, "C5": -0.21, "C7": -0.35, "C10": -0.17, "C12": -0.04, "C14": -0.2, "C16": -0.08, "C18": -0.18, "C20": -0.34, "O21": -1.04, "C22": -0.12, "O23": -1.06}, "work_function_eV": {"clean": 4.84, "with_it": 4.25}, "d_band_centre_of_the_bonded_atoms_when_clean_eV": -0.2, "largest_move_of_a_slab_atom_Å": 0.39, "wavenumbers_cm-1": "105i 68 79 88 116 158 165 166 176 181 188 196 245 274 290 295 321 342 352 370 425 451 468 480 486 501 553 566 575 646 671 726 739 798 801 834 845 856 924 956 957 962 979 1005 1013 1037 1062 1076 1077 1123 1158 1220 1255 1303 1315 1342 1367 1387 1392 2509 2613 2764 2981 3011 3031 3077 3109 3116 3128", "structure_Å": "Mo1 0.00 0.00 1.93; C2 -2.10 3.03 2.07; H3 -2.21 4.15 2.18; H4 -2.84 2.55 2.73; C5 -0.70 2.60 2.29; H6 -0.56 1.88 3.13; C7 0.40 3.53 2.05; H8 0.07 4.62 2.05; H9 1.27 3.46 2.71; C10 -0.64 -1.27 3.77; H11 -1.30 -0.68 4.39; C12 -1.03 -2.47 3.10; H13 -2.06 -2.82 3.01; C14 0.12 -3.16 2.64; H15 0.17 -4.23 2.42; C16 1.25 -2.34 2.99; H17 2.30 -2.60 2.83; C18 0.81 -1.22 3.73; H19 1.45 -0.54 4.29; C20 2.10 0.78 1.36; O21 3.40 0.66 1.81; C22 -2.17 0.18 1.51; O23 -3.21 -0.25 2.18; Mo(s) 1.73 -0.71 -0.07; Mo(s) 0.81 2.14 0.31; Mo(s) -1.01 -0.82 -0.11; Mo(s) -1.85 1.85 0.20; Mo(s) -2.83 4.42 0.10; Mo(s) -0.09 4.59 -0.03; Mo(s) -0.09 -3.24 0.17; Mo(s) 3.52 1.91 0.06; Mo(s) 4.49 -0.66 0.14; Mo(s) -3.71 -0.64 0.16"}}, "notes": ["Whatever has over nine atoms other than H is in a wider cell than the rest. Each energy is taken against its own cell's clean slab."], "doubts": ["Some of these results are doubtful; see the notes after them."], "notes_on_the_results": {"doubts": ["On PET-MAD the molecule broke as it landed in 19 of 112 tries, so it probably also has a faster way to split than this one."]}, "run_times": ["a search for a fragment's poses with the learned potential PET-MAD (123 atoms): 1,533 s on 16 vCPUs (AMD EPYC).", "a search for a step's saddles with the learned potential PET-MAD (123 atoms): 3,701 s on 16 vCPUs (AMD EPYC).", "rev-vdW-DF2 search for a saddle and its ends in our DFT code, with the learned potential PET-MAD choosing the steps (123 atoms): 12,322 s on 16 vCPUs (AMD EPYC).", "rev-vdW-DF2 relaxation of a slab in our DFT code (100 atoms): 112 s on 16 vCPUs (AMD EPYC).", "rev-vdW-DF2 single point on a slab in our DFT code, with a search for lower electronic states, 3 runs (100 to 123 atoms): 64 to 792 s each on 16 vCPUs (AMD EPYC).", "r²SCAN+rVV10 single point on a slab in our DFT code, with a search for lower electronic states, 2 runs (100 to 123 atoms): 253 to 423 s each on 16 vCPUs (AMD EPYC).", "optB88-vdW single point on a slab in our DFT code, with a search for lower electronic states, 2 runs (100 to 123 atoms): 78 to 177 s each on 16 vCPUs (AMD EPYC).", "RPBE single point on a slab in our DFT code, with a search for lower electronic states, 2 runs (100 to 123 atoms): 63 to 132 s each on 16 vCPUs (AMD EPYC).", "searches for saddles and their ends with a learned potential, and not DFT (123 atoms): 43 s on one shared H100.", "rev-vdW-DF2 force constants of an adsorbate by finite differences in our DFT code, 4 runs (123 atoms): 1,551 to 2,036 s each on 16 vCPUs (AMD EPYC)."]}